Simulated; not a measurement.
{"formula": "Cu2CdSiSe4", "space_group": "Pmn2_1", "property": "shifts of the vibrations at Γ with pressure", "method": {"name": "harmonic modes at Γ, from force constants by perturbation theory in r²SCAN, in cells with 2% less and more volume, with the shape and atoms relaxed", "program": "The DFT code, with our own scripts for the modes and their slopes", "known_error": "In our tests on 14 insulators without moments, half of 62 measured slopes, all under 10 cm⁻¹ per GPa, were met within 0.4, and nine in ten within 1.1."}, "notes": ["A Grüneisen parameter is −d ln ν/d ln V, and a slope is that times the frequency over the bulk modulus, both at zero pressure and 0 K.", "Under 50 cm⁻¹ neither a Grüneisen parameter nor a slope counts as a value, since a small error in the forces can change them much.", "In our tests, two codes' Grüneisen parameters differed by up to 0.15 for lines above 170 cm⁻¹, and mostly by up to 0.4 for those from 90 to 150, and none under 90 was compared. For a line near 90 cm⁻¹ that pressure softens fast, they were −5.9 and −4.4.", "Polar modes are taken at their transverse frequencies.", "The remaining notes are on the crystal's structure and ground state.", "r²SCAN puts Cu's and Ag's filled d levels too high, so such a compound's gap is typically 0.6 to 1.1 eV too narrow, and can close."], "values": {"highest_mode_slope_cm-1_per_GPa": 6.7, "highest_mode_gruneisen_parameter": 1.07, "least_gruneisen_parameter_of_modes_from_50_cm-1": -0.4, "modes": [{"frequency_cm-1": 41, "symmetry": "A2", "allowed_in": "Raman", "gruneisen_parameter": null, "slope_cm-1_per_GPa": null, "kinetic_energy_and_motion": "Cd 57%, Se 36%"}, {"frequency_cm-1": 44, "symmetry": "A2", "allowed_in": "Raman", "gruneisen_parameter": null, "slope_cm-1_per_GPa": null, "kinetic_energy_and_motion": "Cu 54%, Se 45%"}, {"frequency_cm-1": 47, "symmetry": "B1", "allowed_in": "Raman and infrared", "gruneisen_parameter": null, "slope_cm-1_per_GPa": null, "kinetic_energy_and_motion": "Cd 40%, Se 32%, Cu 27%"}, {"frequency_cm-1": 49, "symmetry": "A1", "allowed_in": "Raman and infrared", "gruneisen_parameter": null, "slope_cm-1_per_GPa": null, "kinetic_energy_and_motion": "Cd 48%, Se 36%, Cu 16%"}, {"frequency_cm-1": 58, "symmetry": "B2", "allowed_in": "Raman and infrared", "gruneisen_parameter": 0.0, "slope_cm-1_per_GPa": 0.0, "kinetic_energy_and_motion": "Cd 57%, Se 28%"}, {"frequency_cm-1": 62, "symmetry": "A1", "allowed_in": "Raman and infrared", "gruneisen_parameter": -0.4, "slope_cm-1_per_GPa": -0.3, "kinetic_energy_and_motion": "Cd 34%, Se 32%, Cu 32%"}, {"frequency_cm-1": 64, "symmetry": "B1", "allowed_in": "Raman and infrared", "gruneisen_parameter": 0.4, "slope_cm-1_per_GPa": 0.4, "kinetic_energy_and_motion": "Cu 70%, Se 30%"}, {"frequency_cm-1": 68, "symmetry": "A2", "allowed_in": "Raman", "gruneisen_parameter": 0.5, "slope_cm-1_per_GPa": 0.5, "kinetic_energy_and_motion": "Cu 66%, Se 34%"}, {"frequency_cm-1": 71, "symmetry": "B2", "allowed_in": "Raman and infrared", "gruneisen_parameter": -0.2, "slope_cm-1_per_GPa": -0.3, "kinetic_energy_and_motion": "Cd 46%, Se 36%"}, {"frequency_cm-1": 84, "symmetry": "A2", "allowed_in": "Raman", "gruneisen_parameter": 0.8, "slope_cm-1_per_GPa": 1.1, "kinetic_energy_and_motion": "Cu 69%, Se 26%"}, {"frequency_cm-1": 86, "symmetry": "A1", "allowed_in": "Raman and infrared", "gruneisen_parameter": 0.4, "slope_cm-1_per_GPa": 0.5, "kinetic_energy_and_motion": "Cd 36%, Se 35%, Cu 20%"}, {"frequency_cm-1": 89, "symmetry": "B2", "allowed_in": "Raman and infrared", "gruneisen_parameter": 0.6, "slope_cm-1_per_GPa": 0.8, "kinetic_energy_and_motion": "Cu 45%, Se 42%"}, {"frequency_cm-1": 98, "symmetry": "B1", "allowed_in": "Raman and infrared", "gruneisen_parameter": 0.9, "slope_cm-1_per_GPa": 1.3, "kinetic_energy_and_motion": "Cu 63%, Se 31%"}, {"frequency_cm-1": 99, "symmetry": "A1", "allowed_in": "Raman and infrared", "gruneisen_parameter": 0.8, "slope_cm-1_per_GPa": 1.3, "kinetic_energy_and_motion": "Cu 59%, Se 31%"}, {"frequency_cm-1": 125, "symmetry": "B2", "allowed_in": "Raman and infrared", "gruneisen_parameter": 1.9, "slope_cm-1_per_GPa": 3.6, "kinetic_energy_and_motion": "Cu 80%"}, {"frequency_cm-1": 130, "symmetry": "B2", "allowed_in": "Raman and infrared", "gruneisen_parameter": 1.7, "slope_cm-1_per_GPa": 3.4, "kinetic_energy_and_motion": "Se 49%, Cu 35%"}, {"frequency_cm-1": 131, "symmetry": "A2", "allowed_in": "Raman", "gruneisen_parameter": 1.5, "slope_cm-1_per_GPa": 3.0, "kinetic_energy_and_motion": "Se 65%, Cd 19%"}, {"frequency_cm-1": 139, "symmetry": "B1", "allowed_in": "Raman and infrared", "gruneisen_parameter": 2.0, "slope_cm-1_per_GPa": 4.3, "kinetic_energy_and_motion": "Cu 35%, Se 33%, Cd 28%"}, {"frequency_cm-1": 144, "symmetry": "A1", "allowed_in": "Raman and infrared", "gruneisen_parameter": 2.8, "slope_cm-1_per_GPa": 6.0, "kinetic_energy_and_motion": "Cu 57%, Se 36%; stretches Cu–Se"}, {"frequency_cm-1": 153, "symmetry": "A1", "allowed_in": "Raman and infrared", "gruneisen_parameter": 2.1, "slope_cm-1_per_GPa": 4.9, "kinetic_energy_and_motion": "Se 44%, Cu 43%; stretches Cu–Se"}, {"frequency_cm-1": 159, "symmetry": "B2", "allowed_in": "Raman and infrared", "gruneisen_parameter": 1.9, "slope_cm-1_per_GPa": 4.5, "kinetic_energy_and_motion": "Se 52%, Cu 33%; stretches Cu–Se"}, {"frequency_cm-1": 162, "symmetry": "A2", "allowed_in": "Raman", "gruneisen_parameter": 1.9, "slope_cm-1_per_GPa": 4.6, "kinetic_energy_and_motion": "Se 77%, Cd 22%"}, {"frequency_cm-1": 164, "symmetry": "A1", "allowed_in": "Raman and infrared", "gruneisen_parameter": 1.7, "slope_cm-1_per_GPa": 4.1, "kinetic_energy_and_motion": "Se 75%"}, {"frequency_cm-1": 167, "symmetry": "B1", "allowed_in": "Raman and infrared", "gruneisen_parameter": 2.0, "slope_cm-1_per_GPa": 5.0, "kinetic_energy_and_motion": "Se 93%; stretches Cu–Se"}, {"frequency_cm-1": 170, "symmetry": "B2", "allowed_in": "Raman and infrared", "gruneisen_parameter": 2.28, "slope_cm-1_per_GPa": 5.8, "kinetic_energy_and_motion": "Se 68%, Cu 31%; stretches Cu–Se"}, {"frequency_cm-1": 175, "symmetry": "B1", "allowed_in": "Raman and infrared", "gruneisen_parameter": 2.08, "slope_cm-1_per_GPa": 5.5, "kinetic_energy_and_motion": "Se 76%; stretches Cu–Se"}, {"frequency_cm-1": 176, "symmetry": "A2", "allowed_in": "Raman", "gruneisen_parameter": 2.92, "slope_cm-1_per_GPa": 7.8, "kinetic_energy_and_motion": "Se 58%, Cu 41%; stretches Cu–Se"}, {"frequency_cm-1": 183, "symmetry": "A1", "allowed_in": "Raman and infrared", "gruneisen_parameter": 1.7, "slope_cm-1_per_GPa": 4.7, "kinetic_energy_and_motion": "Se 74%"}, {"frequency_cm-1": 188, "symmetry": "B2", "allowed_in": "Raman and infrared", "gruneisen_parameter": 1.67, "slope_cm-1_per_GPa": 4.8, "kinetic_energy_and_motion": "Se 74%, Cd 19%"}, {"frequency_cm-1": 190, "symmetry": "B2", "allowed_in": "Raman and infrared", "gruneisen_parameter": 1.84, "slope_cm-1_per_GPa": 5.3, "kinetic_energy_and_motion": "Se 83%, Cu 16%; stretches Cu–Se"}, {"frequency_cm-1": 191, "symmetry": "B1", "allowed_in": "Raman and infrared", "gruneisen_parameter": 2.53, "slope_cm-1_per_GPa": 7.3, "kinetic_energy_and_motion": "Se 64%, Cu 35%; stretches Cu–Se"}, {"frequency_cm-1": 193, "symmetry": "A1", "allowed_in": "Raman and infrared", "gruneisen_parameter": 1.57, "slope_cm-1_per_GPa": 4.6, "kinetic_energy_and_motion": "Se 77%"}, {"frequency_cm-1": 194, "symmetry": "B2", "allowed_in": "Raman and infrared", "gruneisen_parameter": 1.38, "slope_cm-1_per_GPa": 4.0, "kinetic_energy_and_motion": "Se 79%, Cd 18%"}, {"frequency_cm-1": 194, "symmetry": "A2", "allowed_in": "Raman", "gruneisen_parameter": 2.27, "slope_cm-1_per_GPa": 6.7, "kinetic_energy_and_motion": "Se 74%, Cu 26%; stretches Cu–Se"}, {"frequency_cm-1": 200, "symmetry": "A1", "allowed_in": "Raman and infrared", "gruneisen_parameter": 1.95, "slope_cm-1_per_GPa": 5.9, "kinetic_energy_and_motion": "Se 73%, Cu 18%; stretches Cu–Se"}, {"frequency_cm-1": 203, "symmetry": "A2", "allowed_in": "Raman", "gruneisen_parameter": 2.24, "slope_cm-1_per_GPa": 6.9, "kinetic_energy_and_motion": "Se 67%, Cu 33%; stretches Cu–Se"}, {"frequency_cm-1": 205, "symmetry": "B1", "allowed_in": "Raman and infrared", "gruneisen_parameter": 2.22, "slope_cm-1_per_GPa": 6.9, "kinetic_energy_and_motion": "Se 69%, Cu 30%; stretches Cu–Se"}, {"frequency_cm-1": 215, "symmetry": "A1", "allowed_in": "Raman and infrared", "gruneisen_parameter": 1.29, "slope_cm-1_per_GPa": 4.2, "kinetic_energy_and_motion": "Se 100%"}, {"frequency_cm-1": 215, "symmetry": "B2", "allowed_in": "Raman and infrared", "gruneisen_parameter": 1.46, "slope_cm-1_per_GPa": 4.8, "kinetic_energy_and_motion": "Se 96%"}, {"frequency_cm-1": 383, "symmetry": "B1", "allowed_in": "Raman and infrared", "gruneisen_parameter": 1.08, "slope_cm-1_per_GPa": 6.2, "kinetic_energy_and_motion": "Si 83%, Se 17%; stretches Si–Se"}, {"frequency_cm-1": 384, "symmetry": "A1", "allowed_in": "Raman and infrared", "gruneisen_parameter": 1.14, "slope_cm-1_per_GPa": 6.6, "kinetic_energy_and_motion": "Si 83%, Se 17%; stretches Si–Se"}, {"frequency_cm-1": 389, "symmetry": "A2", "allowed_in": "Raman", "gruneisen_parameter": 1.05, "slope_cm-1_per_GPa": 6.2, "kinetic_energy_and_motion": "Si 83%, Se 17%; stretches Si–Se"}, {"frequency_cm-1": 397, "symmetry": "A1", "allowed_in": "Raman and infrared", "gruneisen_parameter": 1.15, "slope_cm-1_per_GPa": 6.9, "kinetic_energy_and_motion": "Si 84%, Se 16%; stretches Si–Se"}, {"frequency_cm-1": 402, "symmetry": "B2", "allowed_in": "Raman and infrared", "gruneisen_parameter": 1.09, "slope_cm-1_per_GPa": 6.6, "kinetic_energy_and_motion": "Si 85%; stretches Si–Se"}, {"frequency_cm-1": 412, "symmetry": "B2", "allowed_in": "Raman and infrared", "gruneisen_parameter": 1.07, "slope_cm-1_per_GPa": 6.7, "kinetic_energy_and_motion": "Si 84%, Se 16%; stretches Si–Se"}], "bulk_modulus_GPa": 66, "percent_change_of_axes_for_1_percent_of_volume": {"a": 0.33, "b": 0.38, "c": 0.29}}, "structure": {"cell": {"a": 8.016, "b": 6.809, "c": 6.569}, "sites": [["Cu", "4b", 0.2521, 0.1755, 0], ["Cd", "2a", 0, 0.6514, 0.0052], ["Si", "2a", 0, 0.3218, 0.5073], ["Se", "2a", 0, 0.2924, 0.1576], ["Se", "2a", 0, 0.6474, 0.6003], ["Se", "4b", 0.2277, 0.1572, 0.635]], "relaxed_in": "r²SCAN", "starting_structure": "a calculated one from the Materials Project"}, "ground_state": {"method": "r²SCAN", "program": "dft", "energy_above_hull_meV_per_atom": 0, "magnetic_order": "none"}, "notes_on_the_results": {"notes": ["A separate calculation of its harmonic spectrum, by frozen waves, found no imaginary mode at its own wavevectors."]}, "run_times": {"this_property": ["r²SCAN relaxation in a fixed cell, 6 runs (16 atoms, 120 k-points): from 49 s (1 step) to 5.7 min (5 steps) on 4 vCPUs, summing to 13 min.", "r²SCAN DFPT Γ-point phonons with their ground state (16 atoms, 120 k-points): 8 s on one H100 GPU.", "r²SCAN DFPT Γ-point phonons with their ground state, 3 runs (16 atoms, 420 k-points): 5.1 to 8.8 min each on 16 vCPUs, summing to 20 min.", "Together these used 6.1 vCPU-hours and 8 s of an H100."]}}